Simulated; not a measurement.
{"formula": "NiSeO2", "space_group": "Pm", "property": "Bader charges", "method": {"name": "r²SCAN+U (U = 2.4 eV on Ni), with Bader's analysis of the density", "program": "our DFT code", "known_error": "In our tests on over 100 crystals, our DFT code's and VASP's mean charges of an element differed by 0.01 e in the median, and by about 0.3 e at most, in perchlorates, where our DFT code's match a calculation with all the electrons."}, "notes": ["Sites are numbered by element in the order of the structure's list, and are given only where an element's atoms differ by 0.05 e or more.", "A Bader charge is not an oxidation state: in a salt it's usually smaller, and in an alloy it also counts how the atoms share the space.", "Our own script averages the atoms' charges, and gives any maximum of the density on a bond between two like atoms of a non-metal or metalloid to those atoms.", "Electrons between the atoms, as in an electride, count as an atom's unless the density has a maximum there.", "The remaining notes are on the crystal's structure and ground state.", "r²SCAN+U can choose the wrong magnetic order, or give one to a crystal that really has none."], "caution": "The crystal's structure or ground state is in some doubt; see the notes after the results.", "values": {"mean_charges_e": {"Ni": 1.2, "Se": 0.98, "O": -1.09}, "charges_of_unlike_sites_e": {"Ni1": 1.38, "Ni2": 1.03, "Se1": 0.65, "Se2": 1.31, "O1": -1.08, "O2": -1.06, "O3": -1.11, "O4": -1.11}, "mean_basin_volumes_Å3": {"Ni": 9.8, "Se": 18.8, "O": 12.4}}, "structure": {"cell": {"a": 5.593, "b": 3.027, "c": 6.754, "beta": 110.89}, "sites": [["Ni", "1a", 0, 0, 0], ["Ni", "1b", 0.3822, 0.5, 0.3575], ["Se", "1a", 0.753, 0, 0.4288], ["Se", "1b", 0.4285, 0.5, 0.8339], ["O", "1a", 0.1626, 0, 0.3117], ["O", "1a", 0.9429, 0, 0.6882], ["O", "1b", 0.281, 0.5, 0.0241], ["O", "1b", 0.7481, 0.5, 0.9881]], "relaxed_in": "r²SCAN+U (U = 2.4 eV on Ni)", "starting_structure": "a calculated one from the Alexandria database"}, "ground_state": {"method": "r²SCAN+U", "program": "our DFT code", "energy_above_hull_meV_per_atom": 328, "magnetic_order": "antiferromagnetic"}, "notes_on_the_results": {"notes": ["The remaining notes are on the crystal's structure and ground state.", "The crystal comes out as a metal with its U, which suits insulators: a U favours moments, and an order of charges or orbitals that would open a gap can be missed."]}, "run_times": {"this_property": ["Our DFT code, r²SCAN+U single point with Bader charges (16 atoms, 432 k-points, spin-polarised): 2.7 min on 16 vCPUs (AMD EPYC)."]}}